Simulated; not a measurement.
{"formula": "LaIn2GaBr6", "space_group": "R3", "property": "refractive index and optical absorption", "method": {"name": "r²SCAN+rVV10 by independent particles, moved to HSE06's gap, without excitons, local fields, phonons or spin–orbit coupling", "program": "dft", "known_error": "In our tests on 54 crystals with direct gaps over 1.2 eV, it missed the refractive index measured below the gap by 3% on average, while Abbe numbers were about a quarter too high, and absorption near the edge was often only half the measured."}, "notes": ["r²SCAN+rVV10 misplaces the f levels of La, so the transitions from or to them are unreliable.", "The onsets share the error of HSE06's gap. In our tests on 31 oxides and halides of Zn, Cd, Ga, In, Ge, Sn or Sb, HSE06's gap was nearly always narrower than the measured one, by 0.55 eV on average.", "Coordinates of k are in the reciprocal axes of the conventional cell.", "The remaining notes are on the crystal's structure and ground state.", "The gap of a halide in r²SCAN+rVV10 is typically 25 to 35% too narrow, by our tests."], "caution": "The crystal's structure or ground state is in some doubt; see the notes after the results.", "structure": {"cell": {"a": 8.24, "c": 18.194}, "sites": [["La", "3a", 0, 0, 0], ["In", "3a", 0, 0, 0.2335], ["In", "3a", 0, 0, 0.7175], ["Ga", "3a", 0, 0, 0.4869], ["Br", "9b", 0.0157, 0.4108, 0.2603], ["Br", "9b", 0.054, 0.6488, 0.7723]], "relaxed_in": "r²SCAN+rVV10", "starting_structure": "a calculated one from the Alexandria database"}, "values": {"refractive_index_at_long_wavelengths": 2.09, "electronic_permittivity": 4.38, "refractive_index_at_589_nm": 2.19, "refractive_index_at_589_nm_by_polarisation": {"across c": 2.21, "along c": 2.15}, "birefringence_at_long_wavelengths": 0.055, "birefringence_at_589_nm": 0.062, "abbe_number": 14, "onset_of_direct_absorption_at_1_per_μm_eV": 3.82, "onset_above_band_gap_eV": 0.25, "onset_of_direct_absorption_at_10_per_μm_eV": 4.01, "direct_absorption_at_589_nm_per_μm": 0, "efficiency_of_an_ideal_solar_cell_0.5_μm_thick_by_direct_absorption_percent": 0.4}, "ground_state": {"method": "r²SCAN+rVV10", "program": "dft", "energy_above_hull_meV_per_atom": 114, "magnetic_order": "none"}, "notes_on_the_results": {"notes": ["Every transition is moved up by 0.63 eV, which makes the least direct gap 3.61 eV, as in HSE06. The band gap in HSE06 is 3.57 eV, and without phonons nothing is absorbed between the two.", "The transition across r²SCAN+rVV10's least direct gap, at the zone-boundary point k = (0, 0, 1.5), is weak: its Kane energy 2|p|²/m is 0.32 eV, as a mean over polarisations (0.00 across c and 0.96 along c). The first transition at that point whose mean Kane energy is 1 eV or more lies 0.60 eV higher.", "Some polarisation reaches 1 per μm at 3.68 eV, and at 3.84 eV all of them do, a spread of 0.16 eV. By axis, it is first reached at 3.84 eV across c and 3.68 eV along c.", "Up to 11 eV, the mean ε₂, smoothed by 0.1 eV, has peaks of 5.1 at 4.5 eV, 9.0 at 6.2 eV and 3.0 at 8.7 eV.", "The remaining notes are on the crystal's structure and ground state.", "The crystal's relaxation moved far from the starting structure."]}, "run_times": {"this_property": ["HSE06 single point with band energies (10 atoms, 3×3×3 k-mesh, bands at 4 k-points): 36 s on 16 vCPUs (Intel Xeon).", "r²SCAN+rVV10 single point with independent-particle optics (10 atoms, 4×4×4 k-mesh, 119 bands, k·p interpolation between the k-points): 2.0 min on 4 vCPUs (Intel Xeon).", "r²SCAN+rVV10 single point with independent-particle optics (10 atoms, 4×4×4 k-mesh, 1 k-point for the optics, 37 empty bands): 80 s on 4 vCPUs (Intel Xeon).", "Together these used 23 vCPU-minutes."]}}